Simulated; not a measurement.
{"formula": "Li5VCl8", "space_group": "Cmmm", "property": "magnetocrystalline anisotropy and orbital moments", "method": {"name": "r²SCAN with spin–orbit coupling, in the projected form, by second variation", "program": "dft", "known_error": "Our tests hardly cover such a crystal, and so don't give its error. r²SCAN has no unique form for spins that can tilt. On 60 random magnets with small cells, in the DFT code but with older PAW data and coarser k-meshes, the spin–orbit part in its multicollinear form, which we trust less, differed from the projected form's by a median of 21%, and had the other sign for 6. In the projected form, second variation came within 10% of self-consistent runs for 56 of the 58 of those that had both."}, "notes": ["These values belong to the calculated collinear order, which may well not be the real one, and another order would have others.", "Spin–orbit coupling is added to the collinear state by second variation. In r²SCAN the spin moments within atomic spheres are V ±1.74 μB. This calculation leaves out the U, so its moments and gap differ from the ground state's. Without spin–orbit coupling, and on a rough k-mesh, the gap is about 1.1 eV.", "The anisotropy is for 0 K, and includes the dipolar energy. We haven't tested the orbital moments against measurements.", "The remaining notes are on the crystal's structure and ground state.", "In our tests on five chlorides and bromides, the gap in r²SCAN with a U was up to 1.5 eV too narrow.", "r²SCAN+U can choose the wrong magnetic order, or give one to a crystal that really has none."], "caution": "Some of these results are doubtful; see the notes after them.", "structure": {"cell": {"a": 7.199, "b": 10.332, "c": 7.21}, "sites": [["Li", "2a", 0, 0, 0], ["Li", "8m", 0.25, 0.25, 0.2363], ["V", "2d", 0, 0, 0.5], ["Cl", "4i", 0, 0.2438, 0], ["Cl", "4j", 0, 0.2357, 0.5], ["Cl", "8o", 0.2335, 0, 0.2668]], "relaxed_in": "r²SCAN+U (U = 1 eV on V)", "starting_structure": "a calculated one, made by putting other elements into a structure from the Materials Project or the Crystallography Open Database and relaxing it with the learned potential PET-OMat"}, "values": {"anisotropy_constant_MJ_per_m3": 0.0008, "anisotropy_energy_meV_per_magnetic_atom": 0.0013, "hard_axis": "b", "direction_is_clear_of_the_known_error": false, "orbital_moments_μB": {"spins along c": {"V": -0.035}, "spins along a": {"V": -0.035}}}, "ground_state": {"method": "r²SCAN+U", "program": "dft", "energy_above_hull_meV_per_atom": 0, "magnetic_order": "antiferromagnetic", "kind_of_order_is_decided_in_this_method": false}, "notes_on_the_results": {"notes": ["In the calculated order, spins are opposed in all of the V–V pairs at 6.30 Å and in half at 7.20 Å. The real crystal's pattern can be another.", "These values may be far off, even in sign, since it is an insulator whose V has 2 of one spin's d orbitals, and none of the other's, over 80% full.", "The easiest direction comes out as c. Spins along a cost 0.0013 meV per magnetic atom more, and along b, the hardest, 0.2070. The barrier between the first two is K = 0.0008 MJ/m³. K is less than semilocal functionals usually miss by in an insulator, so which direction is easier isn't settled.", "In meV per magnetic atom, the energy along a less that along c is made of +0.0016 from spin–orbit coupling in second variation and −0.0003 from the dipolar fields between the atoms (without a sample's shape). Half the change in each element's spin–orbit energy is Li +0.0000, V +0.0008, Cl +0.0008. That splits what two elements cause together equally between them, and would add up to the first part if second order were exact.", "Orbital moments are means over a site's atoms, projected on orthogonalised (Löwdin) atomic orbitals, in second variation, and positive where parallel to the atom's spin.", "The dipolar part is summed over the spin density of the run without spin–orbit coupling. It leaves out each atom's field on itself, taking an atom to be all the points that lie nearest to it.", "In its projected form, r²SCAN sees the spin density only along the direction that is being tested, so a tilt of the spins away from that direction has no exchange field.", "The finest k-mesh has 256 points, with a smearing of 0.05 eV. The directions are compared by their free energies at that smearing. The PAW data and the cutoff, of 429 eV, are the defaults of the DFT code.", "The remaining notes are on the crystal's structure and ground state.", "The magnetic order is undecided, since the lowest states are too close to rank with confidence.", "The gap depends on the order: in r²SCAN+U and on the same k-points, another state, with a net moment of 2.0 μB per formula unit, has a gap that is 0.14 eV narrower."]}, "run_times": {"this_property": ["r²SCAN single point (28 atoms, 32 k-points, spin-polarised): 15 s on 8 vCPUs (Intel Xeon).", "NumPy and SciPy, dipolar sum over the spin density: 13 s on 8 vCPUs (Intel Xeon).", "r²SCAN single point with force-theorem magnetic anisotropy, continued from the converged state, 2 runs (28 atoms, 32 k-points, spin-polarised): 66 s and 2.5 min (256-point k-mesh for the non-self-consistent bands) on 8 vCPUs (Intel Xeon).", "Together these used 33 vCPU-minutes."]}}